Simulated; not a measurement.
{"formula": "Ag2HgGeTe2S2", "space_group": "C2", "property": "point defect", "of": {"defect": "N on Te's site"}, "method": {"name": "r²SCAN+rVV10 supercell at one k-point, searched from several starting structures in PBEsol, corrected for its size, and set against HSE06's band edges", "program": "VASP 6.6.1, with our DFT code for the band edges and the permittivity, and pydefect 0.10.1 for the correction", "known_error": "Twenty-four acceptors' levels were 0.26 eV from measured ones on average, and mostly too deep; formation energies were 0.5 eV off for Schottky and Frenkel pairs, nearly all in halides, and a like calculation of neutral oxygen vacancies was 0.8 eV off."}, "notes": ["Charges from +1 to −1 were calculated, in a supercell of 48 atoms whose images lie 11.2 Å apart. There, at one mean-value k-point, away from Γ, VASP relaxed nine defect structures with PBEsol, and then, with r²SCAN+rVV10, the best at each charge that the defect held. A relaxation stops, often at its first step in the second functional, once it is predicted to gain under 4 meV more in the first or 8 meV in the second, and that gain is counted. One that runs out of steps may have up to 50 meV left. The size correction (after Kumagai and Oba) uses a static permittivity of 12.4 to 16.5 by axis, from our DFT code's perturbation theory with r²SCAN. That functional gives this crystal a direct gap of only 0.45 eV, so the permittivity is a rough one, from a coarse k-mesh that avoids the points of high symmetry.", "N₂ is taken as no richer than at 1000 K and 1 bar, and all else is at 0 K.", "The remaining notes are on the crystal's structure and ground state.", "r²SCAN+rVV10 puts Cu's and Ag's filled d levels too high, so such a compound's gap is typically 0.6 to 1.1 eV too narrow, and can close.", "With spin–orbit coupling a gap in r²SCAN+rVV10 is usually too narrow, so it needn't be nearer the real one than the gap without."], "caution": "Some of these results are doubtful; see the notes after them.", "values": {"host_band_gap_eV": 0.86, "stable_charges": [0, -1], "transition_levels": [{"charges": "0/-1", "above_valence_band_eV": 0.07, "below_conduction_band_eV": 0.79, "kind": "probably a shallow acceptor"}], "formation_energy_with_fermi_level_at_valence_band_top_eV": {"0": 3.54, "-1": 3.62}, "formation_energy_with_fermi_level_in_mid_gap_eV": 3.19, "growth_for_these_energies": {"favours_the_defect": "most", "chemical_potentials_from_elements_at_0_K_eV": {"N": -1.03, "Te": -0.24}, "in_equilibrium_with": ["the phases into which the crystal would decompose, in its place", "elemental Ag", "N₂ gas at 1000 K and 1 bar", "solid Ag₂Te from the Materials Project"]}, "unpaired_electrons": {"0": 1, "-1": 0}}, "structure": {"cell": {"a": 13.286, "b": 5.929, "c": 5.912, "beta": 114.69}, "sites": [["Ag", "4c", 0.245, 0, 0.3191], ["Hg", "2a", 0, 0.4226, 0], ["Ge", "2b", 0, 0.9197, 0.5], ["Te", "4c", 0.139, 0.1829, 0.8427], ["S", "4c", 0.1063, 0.7268, 0.3582]], "relaxed_in": "r²SCAN+rVV10", "starting_structure": "a calculated one from the Open Quantum Materials Database"}, "ground_state": {"method": "r²SCAN+rVV10", "program": "our DFT code", "energy_above_hull_meV_per_atom": 47, "magnetic_order": "none"}, "notes_on_the_results": {"notes": ["Aligned by the mean electrostatic potential, HSE06's valence-band top lies 0.31 eV below r²SCAN+rVV10's, and its conduction-band bottom 0.15 eV above r²SCAN+rVV10's, whose gap is 0.40 eV with the supercell's settings. These values leave out spin–orbit coupling, which narrows the ground state's gap by 0.11 eV. Unless it is said below, a deep level stays put while those edges move, so its depth changes by that edge's shift.", "At a charge of 0 the hole has a wide orbital made of the band's own states, so that hole's energy is counted from the valence-band top, and moves with it from r²SCAN to HSE06.", "At a charge of −1, it has 1 Ge at 1.84 Å, 1 Hg at 2.19 Å and 2 Ag at 2.26 Å, where Te had 1 Ge at 2.61 Å, 1 Hg at 2.78 Å and 2 Ag at 2.79 to 2.84 Å, and lies 0.5 Å off the site, and 2 Ag atoms have moved 0.7 to 0.9 Å towards the defect's site. At a charge of 0, with one unpaired electron, it has 1 Ge at 1.84 Å, 1 Hg at 2.18 Å and 2 Ag at 2.21 to 2.25 Å, where Te had 1 Ge at 2.61 Å, 1 Hg at 2.78 Å and 2 Ag at 2.79 to 2.84 Å, and lies 0.5 Å off the site, and 2 Ag atoms have moved 1.0 Å towards the defect's site.", "These energies put the crystal 47 meV per atom above its competing phases of other formulas, so it is taken as level with them, which narrows the chemical potentials' range or fixes them.", "At a charge of +1 at least one starting structure didn't settle, or rearranged the whole cell, and is left out.", "With the Fermi level at the valence-band top, the formation energy is 3.67 eV at a charge of +1. By these runs that charge is never stable, and in a larger cell the defect may not keep it.", "The level (0/−1) is probably shallow, since nearly all of its depth is the correction for the cell's size. Only the nearest neighbours are listed, so longer bonds may be left out."]}, "run_times": {"this_property": ["Our DFT code, r²SCAN single point, 2 runs (8 atoms): 6 s (48 k-points) and 11 s (200 k-points) on 4 vCPUs.", "Our DFT code, r²SCAN single point with band energies, 4 runs (8 atoms): from 11 s (120 k-points, bands at 10 k-points) to 35 s (120 k-points, bands at 179 k-points) on 4 vCPUs (Intel Xeon), summing to 83 s.", "Our DFT code, HSE06 single point with band energies (8 atoms, 75 k-points, bands at 3 k-points): 81 s on 16 vCPUs (AMD EPYC).", "Our DFT code, HSE06 single point (8 atoms, 75 k-points): 70 s on 16 vCPUs (AMD EPYC).", "Our DFT code, r²SCAN DFPT permittivity and Born charges with their ground state (8 atoms, 42 k-points): 4.3 min on 4 vCPUs (Intel Xeon 6975P-C).", "Our DFT code, r²SCAN DFPT Γ-point phonons with their ground state (8 atoms, 42 k-points): 33 min on 4 vCPUs (Intel Xeon 6975P-C).", "pydefect, finite-size charge corrections, 8 runs: 2 to 3 s each on 4 vCPUs, summing to 23 s.", "Its runs, timed or not, include those on the perfect crystal, and any on an element, but not those behind its hull of competing phases."]}}